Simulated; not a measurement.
{"formula": "C2H10F7N2Ta", "space_group": "C2/c", "property": "spin–orbit splittings at the band edges", "method": {"name": "r²SCAN with spin–orbit coupling", "program": "dft", "known_error": "In our tests on 11 semiconductors with no atom heavier than tellurium, r²SCAN's split-off energies were typically 5% under the measured ones (in Carrier and Wei, arXiv:cond-mat/0403409), while its gaps are usually too narrow, and its spin splittings have had only one test against measurement (Sakano et al., arXiv:1205.3005)."}, "notes": ["The bands, and so the gap, were made self-consistent with spin–orbit coupling, with no atom moved.", "The crystal has an inversion, which with time reversal keeps every level twofold, so no band's spins are split.", "Coordinates of k are in the reciprocal axes of the conventional cell.", "The remaining notes are on the crystal's structure and ground state.", "In a crystal of molecules, the gap in r²SCAN+rVV10 was typically 35 to 45% narrower than by G₀W₀ in our tests.", "With spin–orbit coupling a gap in r²SCAN+rVV10 is usually too narrow, so it needn't be nearer the real one than the gap without."], "structure": {"cell": {"a": 9.697, "b": 7.565, "c": 11.463, "beta": 107.13}, "sites": [["N", "8f", 0.1617, 0.0102, 0.4425], ["H", "8f", 0.1095, 0.1277, 0.0819], ["H", "8f", 0.113, 0.1056, 0.5973], ["H", "8f", 0.124, 0.0819, 0.8743], ["H", "8f", 0.149, 0.1326, 0.4017], ["H", "8f", 0.2695, 0.0139, 0.9844], ["Ta", "4e", 0, 0.5498, 0.25], ["C", "8f", 0.0801, 0.0033, 0.0329], ["F", "4e", 0, 0.8166, 0.25], ["F", "8f", 0.0902, 0.3426, 0.3461], ["F", "8f", 0.0881, 0.3668, 0.9196], ["F", "8f", 0.1781, 0.4319, 0.7113]], "relaxed_in": "r²SCAN+rVV10", "starting_structure": "a measured one from the Crystallography Open Database"}, "values": {"r²SCAN_gap_without_the_coupling_eV": 6.13, "r²SCAN_gap_with_the_coupling_eV": 6.01, "valence_top_at": "zone-boundary point k = (1, 0, 0)", "conduction_bottom_at": "near k = (0.17, 0, 0.17)", "valence_spin_splitting_meV": 0, "valence_spin_splitting_coefficient_α_eV_Å": 0, "conduction_spin_splitting_meV": 0, "conduction_spin_splitting_coefficient_α_eV_Å": 0}, "ground_state": {"method": "r²SCAN+rVV10", "program": "dft", "energy_above_hull_meV_per_atom": 0, "magnetic_order": "none"}, "notes_on_the_results": {"notes": ["Without the coupling, neither edge is a threefold level that lies clear of the other bands, so no split-off energy is given."]}, "run_times": {"this_property": ["r²SCAN single point (44 atoms, 24 k-points): 19 s on 4 vCPUs (Intel Xeon).", "r²SCAN single point (44 atoms, 108 k-points): 21 s on 16 vCPUs (Intel Xeon).", "r²SCAN single point with band energies, 2 runs (44 atoms, 24 k-points): 13 s (bands at 51 k-points) and 30 s (bands at 78 k-points) on 16 vCPUs (Intel Xeon).", "r²SCAN+SOC single point with band energies (44 atoms, 24 k-points, with a search for the band edges over many further k-points): 19 s on 16 vCPUs (AMD EPYC).", "Together these used 23 vCPU-minutes."]}}